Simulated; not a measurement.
{"molecule": "EtOH", "what": "How ethanol ionises, takes up an electron and breaks into ions, in the gas", "formula": "C2H6O", "smiles": "CCO", "about": "Each species is calculated as one molecule in vacuum, in its lowest form found. Molecules are chosen to fill series, and some have never been made.", "series": ["The ions of the hydroxyl compounds ROH, in the gas", "Ions by the loss of CH3 from the hydroxyl compounds ROH, in the gas", "Ions by the loss of OH from the hydroxyl compounds ROH, in the gas", "Ions by the loss of H from the hydroxyl compounds ROH, in the gas"], "method": {"program": "PySCF 2.15.1, with density fitting. Our own code converges most of its orbitals, by direct minimisation, moves the atoms, and does some of its sums in a faster order.", "structures": "Relaxed in ωB97X-D3(BJ) and def2-TZVP (def2-SVP on C and H past 12 atoms), with core potentials beyond Kr, and with diffuse s and p functions for an anion. Differences of its forces gave the harmonic vibrations. Hirshfeld's charges and spins rest on spherical, spin-restricted Hartree–Fock atoms in their ground configurations, with fractional fillings.", "search": "A neutral's shapes, conformers and spins were searched with the learned potential OrbMol-v2, and then with DFT. Each ion was relaxed in its likely spins, first in def2-SVP, from the neutral's structure, from forms that the potential proposed and, with up to 8 atoms, from stretched and bent ones. It's the lowest form that any start reached, even if its bonds changed. Other isomers weren't searched for, and may lie lower.", "energies": "Differences of single points on those structures, with all electrons and scalar relativity (X2C), in x2c-TZVPPall with diffuse s, p and d functions (on H, x2c-TZVPall with a diffuse s). Each electronic state is the lowest found in ωB97X-D3(BJ), and the other methods start from it. Open shells are unrestricted, and so is a singlet where that was found to lower it. The main method is ωB97M-V, whose VV10 term is added after convergence, and B2GP-PLYP is a double hybrid. Each species has the spin that is lowest in ωB97M-V, unless all three other functionals put another lower. PBE0, and r²SCAN more so, tend to spread a hole or an extra electron too widely, which makes such ions too stable. An anion counts only if it holds its electron, in ωB97M-V and at its own structure, since the energy of one that doesn't depends on the basis.", "CCSD(T)": "On BHandHLYP's determinant of the same state, in x2c-QZVPPall with diffuse s to f functions (on H, x2c-TZVPPall with diffuse s and p). The empty orbitals are cut to the natural ones with fillings over about 10⁻⁴, and MP2 adds the rest. The valence is correlated, with the outer core of groups 1 to 12 and the filled d shell of groups 13 and 14. It isn't extrapolated to a complete basis.", "shared_terms": "Every method's value includes the same spin–orbit shift, from two-component X2C with Boettger's screening, in a split-valence basis, with 30% exact and 70% non-collinear Slater exchange, whose spin part is scaled where a transition metal's spin would otherwise change. In tests that scaling itself lowered a state by up to 0.14 eV (2% of an ionisation energy), and which states had it isn't recorded. The shift can also miss much of a degenerate level's lowering, which matters most in small radicals of heavy metals. Adiabatic values and thresholds are for 0 K, with the same unscaled zero-point energies. Vertical ones have none. An affinity is positive where the anion lies below the neutral.", "neutrals_whose_search_was_refined_in_PBE0-D3(BJ)_in_dft": ["EtOH", "CH3", "C2H5", "OH", "OEt"]}, "checks_against_measurements": ["On 58 measured vertical ionisation energies of main-group molecules (all closed-shell, and mostly halides, hydrides and organics), ωB97M-V is off by a mean of 0.14 eV (1.3%), which passes the limit of 3% that was set beforehand, as do its trends. Its mean signed error is -0.7%, and its largest is 0.64 eV. Its differences between related molecules are 8% off, and 123 of the 123 that are clearly not zero have the right sign. The other methods' mean errors are PBE0-D3(BJ) 2.6% on 58, r²SCAN-D4 3.9% on 58, B2GP-PLYP-D3(BJ) 1.5% on 58, CCSD(T) 0.8% on 57.", "On 34 measured adiabatic ionisation energies of main-group molecules (mostly small hydrides, halides and alkyls, and none of Ga, In, Sn or Zn), ωB97M-V is off by a mean of 0.16 eV (1.6%), which passes the limit of 3% that was set beforehand, as do its trends. Its mean signed error is -1.5%, and its largest is 0.49 eV. Its differences between related molecules are 6% off, and 62 of the 63 that are clearly not zero have the right sign. The other methods' mean errors are PBE0-D3(BJ) 2.0% on 52, r²SCAN-D4 2.6% on 52, B2GP-PLYP-D3(BJ) 1.4% on 52, CCSD(T) 0.7% on 52. Cases that ωB97M-V was probably fitted to don't count for it.", "On 16 measured thresholds of dissociative ionisation (of halomethanes, three hydrides and three carbonyls), ωB97M-V is off by a mean of 0.25 eV (2.1%), which passes the limit of 3% that was set beforehand, as do its trends. Its mean signed error is -2.1%, and its largest is 0.86 eV. Its differences between related molecules are 8% off, and 20 of the 21 that are clearly not zero have the right sign. The other methods' mean errors are PBE0-D3(BJ) 0.8% on 16, r²SCAN-D4 2.1% on 16, B2GP-PLYP-D3(BJ) 4.0% on 16, CCSD(T) 1.0% on 14.", "Vertical affinities and the other thresholds have no check of their own."], "check_of_the_search": "120 of these molecules, of up to 25 atoms, were drawn at random and calculated again from other starts, with twice the search. Of 63 main-group ones, 59 kept their ionisation energies and adiabatic affinity within 0.05 eV (about 0.5% of an ionisation energy), and in 1 a value changed by over 0.2 eV or only one search found the ion. Of 57 with a transition metal, 54 kept their ionisation energies and adiabatic affinity within 0.05 eV (about 0.5% of an ionisation energy), and in none a value changed by over 0.2 eV or only one search found the ion.", "check_in_a_second_code": "Psi4 1.11 repeated ωB97M-V's single points for 56 small molecules drawn at random, from its own first guess and with no search for the electronic state. Of 99 adiabatic ionisation energies and affinities, 88 agree within 0.02 eV (about 0.2% of an ionisation energy, or 1% of an affinity), and 9 differ by over 0.1 eV. In 8 of those Psi4's total energies are the higher, as they would be if it stopped in a higher state. The median difference is 0.3 meV. ", "doubts": ["Some of these results are doubtful; see the notes after them."], "ionisation": {"vertical_ionisation_energy": {"eV": {"ωB97M-V": 10.61, "PBE0-D3(BJ)": 10.46, "r²SCAN-D4": 10.29, "B2GP-PLYP-D3(BJ)": 10.77, "CCSD(T)": 10.83}, "agreement": "They agree on its sign, and span 0.54 eV (5% of ωB97M-V's).", "of_which_eV": {"spin–orbit": 0.0}}, "adiabatic_ionisation_energy": {"eV": {"ωB97M-V": 10.17, "PBE0-D3(BJ)": 10.06, "r²SCAN-D4": 9.93, "B2GP-PLYP-D3(BJ)": 10.2, "CCSD(T)": 10.35}, "agreement": "They agree on its sign, and span 0.42 eV (4% of ωB97M-V's).", "of_which_eV": {"zero-point": -0.07, "spin–orbit": 0.0}}, "the_ion's_relaxation_from_the_neutral's_structure_in_ωB97M-V_eV": -0.36, "the_orbital_that_is_emptied_in_ωB97M-V": {"percent_on": {"O 2p": 68, "H 1s": 21, "C 2p": 10}, "rms_radius_Å": 1.3, "without_that_electron_it_is_a": "doublet"}}, "attachment": {"notes": ["At the neutral's structure, EtOH⁻ isn't bound in these calculations, so no vertical affinity is given.", "No form of EtOH⁻ was found that holds its electron and lies less than 1 eV above EtOH, in ωB97X-D3(BJ) and without zero-point energy."]}, "breaking": {"a_threshold_is": "The least energy that an electron has to bring, for two parts at rest in their lowest forms. An ion can appear later than that, since no barrier or rate of breaking is calculated, and attachment happens only at the molecule's resonances, which aren't calculated either. A negative threshold means that the step gives out energy. To break a bond into neutrals or an ion pair, an electron usually has to excite the molecule first, which can take several eV more than the energy given. Only the breaks that are listed were calculated, and another, such as one within a ligand or the loss of H2 or HX, may need less.", "breaks": [{"parts": [{"species": "CH2OH", "name": "hydroxymethyl radical", "spins": {"CH2OH": "doublet", "CH2OH⁺": "singlet", "CH2OH⁻": "singlet"}, "in_ωB97M-V_eV": {"adiabatic ionisation energy": 7.48, "adiabatic electron affinity": -0.22}}, {"species": "CH3", "name": "methyl radical", "spins": {"CH3": "doublet", "CH3⁺": "singlet", "CH3⁻": "singlet"}, "in_ωB97M-V_eV": {"adiabatic ionisation energy": 9.74, "adiabatic electron affinity": 0.05}}], "thresholds": [{"bond dissociation energy at 0 K": "EtOH → CH2OH + CH3", "eV": {"ωB97M-V": 3.68, "PBE0-D3(BJ)": 3.57, "r²SCAN-D4": 3.32, "B2GP-PLYP-D3(BJ)": 3.58, "CCSD(T)": 3.67}, "agreement": "They agree on its sign, and span 0.36 eV (10% of ωB97M-V's).", "of_which_eV": {"zero-point": -0.36, "spin–orbit": 0.0}}, {"dissociative ionisation": "e⁻ + EtOH → CH2OH⁺ + CH3 + 2 e⁻", "eV": {"ωB97M-V": 11.15, "PBE0-D3(BJ)": 11.22, "r²SCAN-D4": 11.06, "B2GP-PLYP-D3(BJ)": 11.1, "CCSD(T)": 11.18}, "agreement": "They agree on its sign, and span 0.16 eV (1% of ωB97M-V's).", "of_which_eV": {"zero-point": -0.27, "spin–orbit": 0.0}, "dissociation_energy_of_EtOH⁺_into_these_in_ωB97M-V_eV": 0.98}, {"dissociative ionisation": "e⁻ + EtOH → CH2OH + CH3⁺ + 2 e⁻", "eV": {"ωB97M-V": 13.41, "PBE0-D3(BJ)": 13.56, "r²SCAN-D4": 13.47, "B2GP-PLYP-D3(BJ)": 13.35, "CCSD(T)": 13.48}, "agreement": "They agree on its sign, and span 0.21 eV (2% of ωB97M-V's).", "of_which_eV": {"zero-point": -0.32, "spin–orbit": 0.0}, "dissociation_energy_of_EtOH⁺_into_these_in_ωB97M-V_eV": 3.24}, {"dissociative attachment": "e⁻ + EtOH → CH2OH⁻ + CH3", "eV": {"ωB97M-V": 3.9, "PBE0-D3(BJ)": 3.98, "r²SCAN-D4": 3.75, "B2GP-PLYP-D3(BJ)": 3.89, "CCSD(T)": 3.87}, "agreement": "They agree on its sign, and span 0.23 eV (6% of ωB97M-V's).", "of_which_eV": {"zero-point": -0.4, "spin–orbit": 0.0}}, {"dissociative attachment": "e⁻ + EtOH → CH2OH + CH3⁻", "eV": {"ωB97M-V": 3.63, "PBE0-D3(BJ)": 3.64, "r²SCAN-D4": 3.45, "B2GP-PLYP-D3(BJ)": 3.63, "CCSD(T)": 3.62}, "agreement": "They agree on its sign, and span 0.19 eV (5% of ωB97M-V's).", "of_which_eV": {"zero-point": -0.39, "spin–orbit": 0.0}}, {"ion pair": "e⁻ + EtOH → CH2OH⁺ + CH3⁻ + e⁻", "eV": {"ωB97M-V": 11.1, "PBE0-D3(BJ)": 11.3, "r²SCAN-D4": 11.19, "B2GP-PLYP-D3(BJ)": 11.14, "CCSD(T)": 11.12}, "agreement": "They agree on its sign, and span 0.20 eV (2% of ωB97M-V's).", "of_which_eV": {"zero-point": -0.3, "spin–orbit": 0.0}}]}, {"parts": [{"species": "C2H5", "name": "ethyl radical", "spins": {"C2H5": "doublet", "C2H5⁺": "singlet", "C2H5⁻": "singlet"}, "in_ωB97M-V_eV": {"adiabatic ionisation energy": 7.99, "adiabatic electron affinity": -0.24}}, {"species": "OH", "name": "hydroxyl radical", "spins": {"OH": "doublet", "OH⁺": "triplet", "OH⁻": "singlet"}, "in_ωB97M-V_eV": {"adiabatic ionisation energy": 12.98, "adiabatic electron affinity": 1.7}}], "thresholds": [{"bond dissociation energy at 0 K": "EtOH → C2H5 + OH", "eV": {"ωB97M-V": 3.96, "PBE0-D3(BJ)": 3.84, "r²SCAN-D4": 3.67, "B2GP-PLYP-D3(BJ)": 3.87, "CCSD(T)": 3.96}, "agreement": "They agree on its sign, and span 0.29 eV (7% of ωB97M-V's).", "of_which_eV": {"zero-point": -0.34, "spin–orbit": 0.0}}, {"dissociative ionisation": "e⁻ + EtOH → C2H5⁺ + OH + 2 e⁻", "eV": {"ωB97M-V": 11.96, "PBE0-D3(BJ)": 12.0, "r²SCAN-D4": 11.96, "B2GP-PLYP-D3(BJ)": 11.96, "CCSD(T)": 12.05}, "agreement": "They agree on its sign, and span 0.09 eV (1% of ωB97M-V's).", "of_which_eV": {"zero-point": -0.3, "spin–orbit": 0.0}, "dissociation_energy_of_EtOH⁺_into_these_in_ωB97M-V_eV": 1.78}, {"dissociative ionisation": "e⁻ + EtOH → C2H5 + OH⁺ + 2 e⁻", "eV": {"ωB97M-V": 16.94, "PBE0-D3(BJ)": 16.79, "r²SCAN-D4": 16.67, "B2GP-PLYP-D3(BJ)": 16.8, "CCSD(T)": 16.88}, "agreement": "They agree on its sign, and span 0.27 eV (2% of ωB97M-V's).", "of_which_eV": {"zero-point": -0.38, "spin–orbit": 0.0}, "dissociation_energy_of_EtOH⁺_into_these_in_ωB97M-V_eV": 6.76}, {"dissociative attachment": "e⁻ + EtOH → C2H5⁻ + OH", "eV": {"ωB97M-V": 4.21, "PBE0-D3(BJ)": 4.23, "r²SCAN-D4": 4.11, "B2GP-PLYP-D3(BJ)": 4.21, "CCSD(T)": 4.18}, "agreement": "They agree on its sign, and span 0.12 eV (3% of ωB97M-V's).", "of_which_eV": {"zero-point": -0.38, "spin–orbit": 0.0}}, {"dissociative attachment": "e⁻ + EtOH → C2H5 + OH⁻", "eV": {"ωB97M-V": 2.26, "PBE0-D3(BJ)": 2.26, "r²SCAN-D4": 2.06, "B2GP-PLYP-D3(BJ)": 2.13, "CCSD(T)": 2.18}, "agreement": "They agree on its sign, and span 0.20 eV (9% of ωB97M-V's).", "of_which_eV": {"zero-point": -0.33, "spin–orbit": 0.0}}, {"ion pair": "e⁻ + EtOH → C2H5⁺ + OH⁻ + e⁻", "eV": {"ωB97M-V": 10.25, "PBE0-D3(BJ)": 10.43, "r²SCAN-D4": 10.35, "B2GP-PLYP-D3(BJ)": 10.22, "CCSD(T)": 10.27}, "agreement": "They agree on its sign, and span 0.21 eV (2% of ωB97M-V's).", "of_which_eV": {"zero-point": -0.3, "spin–orbit": 0.0}}]}, {"parts": [{"species": "OEt", "name": "ethoxyl radical", "spins": {"OEt": "doublet", "OEt⁺": "singlet", "OEt⁻": "singlet"}, "in_ωB97M-V_eV": {"adiabatic ionisation energy, to OEt⁺ (rearranged)": 6.28, "adiabatic electron affinity": 1.55}, "notes": ["OEt⁺ has 1 stretched or broken C–H bond (1.89 Å) and 1 new O–H contact at a bonding distance (0.98 Å).", "In the search's def2-SVP, the lowest form with the neutral's bonds is a triplet 3.9 eV higher, which may not be a minimum."]}, {"species": "H", "name": "hydrogen atom", "spins": {"H": "doublet", "H⁺": "singlet", "H⁻": "singlet"}, "in_ωB97M-V_eV": {"adiabatic ionisation energy": 13.45, "adiabatic electron affinity": 0.76}}], "thresholds": [{"bond dissociation energy at 0 K": "EtOH → OEt + H", "eV": {"ωB97M-V": 4.32, "PBE0-D3(BJ)": 4.16, "r²SCAN-D4": 4.12, "B2GP-PLYP-D3(BJ)": 4.31, "CCSD(T)": 4.42}, "agreement": "They agree on its sign, and span 0.30 eV (7% of ωB97M-V's).", "of_which_eV": {"zero-point": -0.43, "spin–orbit": 0.0}}, {"dissociative ionisation": "e⁻ + EtOH → OEt⁺ (rearranged) + H + 2 e⁻", "eV": {"ωB97M-V": 10.6, "PBE0-D3(BJ)": 10.57, "r²SCAN-D4": 10.56, "B2GP-PLYP-D3(BJ)": 10.6, "CCSD(T)": 10.74}, "agreement": "They agree on its sign, and span 0.18 eV (2% of ωB97M-V's).", "of_which_eV": {"zero-point": -0.32, "spin–orbit": 0.0}, "dissociation_energy_of_EtOH⁺_into_these_in_ωB97M-V_eV": 0.42}, {"dissociative ionisation": "e⁻ + EtOH → OEt + H⁺ + 2 e⁻", "eV": {"ωB97M-V": 17.77, "PBE0-D3(BJ)": 17.8, "r²SCAN-D4": 17.73, "B2GP-PLYP-D3(BJ)": 17.89, "CCSD(T)": 18.03}, "agreement": "They agree on its sign, and span 0.30 eV (2% of ωB97M-V's).", "of_which_eV": {"zero-point": -0.43, "spin–orbit": 0.0}, "dissociation_energy_of_EtOH⁺_into_these_in_ωB97M-V_eV": 7.6}, {"dissociative attachment": "e⁻ + EtOH → OEt⁻ + H", "eV": {"ωB97M-V": 2.77, "PBE0-D3(BJ)": 2.7, "r²SCAN-D4": 2.62, "B2GP-PLYP-D3(BJ)": 2.7, "CCSD(T)": 2.77}, "agreement": "They agree on its sign, and span 0.15 eV (5% of ωB97M-V's).", "of_which_eV": {"zero-point": -0.43, "spin–orbit": 0.0}}, {"dissociative attachment": "e⁻ + EtOH → OEt + H⁻", "eV": {"ωB97M-V": 3.56, "PBE0-D3(BJ)": 3.58, "r²SCAN-D4": 3.44, "B2GP-PLYP-D3(BJ)": 3.8, "CCSD(T)": 3.7}, "agreement": "They agree on its sign, and span 0.36 eV (10% of ωB97M-V's).", "of_which_eV": {"zero-point": -0.43, "spin–orbit": 0.0}}, {"ion pair": "e⁻ + EtOH → OEt⁺ (rearranged) + H⁻ + e⁻", "eV": {"ωB97M-V": 9.83, "PBE0-D3(BJ)": 9.99, "r²SCAN-D4": 9.88, "B2GP-PLYP-D3(BJ)": 10.09, "CCSD(T)": 10.02}, "agreement": "They agree on its sign, and span 0.26 eV (3% of ωB97M-V's).", "of_which_eV": {"zero-point": -0.32, "spin–orbit": 0.0}}]}, {"parts": [{"species": "CH3CHOH", "spins": {"CH3CHOH": "doublet", "CH3CHOH⁺": "singlet", "CH3CHOH⁻": "singlet"}, "in_ωB97M-V_eV": {"adiabatic ionisation energy": 6.62, "adiabatic electron affinity": -0.29}}, {"species": "H", "name": "hydrogen atom", "spins": {"H": "doublet", "H⁺": "singlet", "H⁻": "singlet"}, "in_ωB97M-V_eV": {"adiabatic ionisation energy": 13.45, "adiabatic electron affinity": 0.76}}], "thresholds": [{"bond dissociation energy at 0 K": "EtOH → CH3CHOH + H", "eV": {"ωB97M-V": 3.98, "PBE0-D3(BJ)": 3.81, "r²SCAN-D4": 3.76, "B2GP-PLYP-D3(BJ)": 3.91, "CCSD(T)": 4.02}, "agreement": "They agree on its sign, and span 0.26 eV (7% of ωB97M-V's).", "of_which_eV": {"zero-point": -0.38, "spin–orbit": 0.0}}, {"dissociative ionisation": "e⁻ + EtOH → CH3CHOH⁺ + H + 2 e⁻", "eV": {"ωB97M-V": 10.6, "PBE0-D3(BJ)": 10.57, "r²SCAN-D4": 10.56, "B2GP-PLYP-D3(BJ)": 10.6, "CCSD(T)": 10.74}, "agreement": "They agree on its sign, and span 0.18 eV (2% of ωB97M-V's).", "of_which_eV": {"zero-point": -0.32, "spin–orbit": 0.0}, "dissociation_energy_of_EtOH⁺_into_these_in_ωB97M-V_eV": 0.42}, {"dissociative ionisation": "e⁻ + EtOH → CH3CHOH + H⁺ + 2 e⁻", "eV": {"ωB97M-V": 17.43, "PBE0-D3(BJ)": 17.45, "r²SCAN-D4": 17.36, "B2GP-PLYP-D3(BJ)": 17.49, "CCSD(T)": 17.62}, "agreement": "They agree on its sign, and span 0.26 eV (1% of ωB97M-V's).", "of_which_eV": {"zero-point": -0.38, "spin–orbit": 0.0}, "dissociation_energy_of_EtOH⁺_into_these_in_ωB97M-V_eV": 7.25}, {"dissociative attachment": "e⁻ + EtOH → CH3CHOH⁻ + H", "eV": {"ωB97M-V": 4.27, "PBE0-D3(BJ)": 4.3, "r²SCAN-D4": 4.24, "B2GP-PLYP-D3(BJ)": 4.29, "CCSD(T)": 4.27}, "agreement": "They agree on its sign, and span 0.06 eV (1% of ωB97M-V's).", "of_which_eV": {"zero-point": -0.44, "spin–orbit": 0.0}}, {"dissociative attachment": "e⁻ + EtOH → CH3CHOH + H⁻", "eV": {"ωB97M-V": 3.21, "PBE0-D3(BJ)": 3.23, "r²SCAN-D4": 3.08, "B2GP-PLYP-D3(BJ)": 3.4, "CCSD(T)": 3.3}, "agreement": "They agree on its sign, and span 0.32 eV (10% of ωB97M-V's).", "of_which_eV": {"zero-point": -0.38, "spin–orbit": 0.0}}, {"ion pair": "e⁻ + EtOH → CH3CHOH⁺ + H⁻ + e⁻", "eV": {"ωB97M-V": 9.83, "PBE0-D3(BJ)": 9.98, "r²SCAN-D4": 9.88, "B2GP-PLYP-D3(BJ)": 10.09, "CCSD(T)": 10.02}, "agreement": "They agree on its sign, and span 0.26 eV (3% of ωB97M-V's).", "of_which_eV": {"zero-point": -0.32, "spin–orbit": 0.0}}]}, {"parts": [{"species": "CH2CH2OH", "spins": {"CH2CH2OH": "doublet", "CH2CH2OH⁺": "singlet", "CH2CH2OH⁻": "singlet"}, "in_ωB97M-V_eV": {"adiabatic ionisation energy, to CH2CH2OH⁺ (rearranged)": 6.29, "adiabatic electron affinity": 0.64}, "notes": ["CH2CH2OH⁺ has 1 stretched or broken C–H bond (2.07 Å) and 1 new C–H contact at a bonding distance (1.10 Å).", "In the search's def2-SVP, the lowest form with the neutral's bonds is a triplet 4.2 eV higher, which may not be a minimum."]}, {"species": "H", "name": "hydrogen atom", "spins": {"H": "doublet", "H⁺": "singlet", "H⁻": "singlet"}, "in_ωB97M-V_eV": {"adiabatic ionisation energy": 13.45, "adiabatic electron affinity": 0.76}}], "thresholds": [{"bond dissociation energy at 0 K": "EtOH → CH2CH2OH + H", "eV": {"ωB97M-V": 4.31, "PBE0-D3(BJ)": 4.16, "r²SCAN-D4": 4.09, "B2GP-PLYP-D3(BJ)": 4.24, "CCSD(T)": 4.32}, "agreement": "They agree on its sign, and span 0.23 eV (5% of ωB97M-V's).", "of_which_eV": {"zero-point": -0.41, "spin–orbit": 0.0}}, {"dissociative ionisation": "e⁻ + EtOH → CH2CH2OH⁺ (rearranged) + H + 2 e⁻", "eV": {"ωB97M-V": 10.6, "PBE0-D3(BJ)": 10.57, "r²SCAN-D4": 10.56, "B2GP-PLYP-D3(BJ)": 10.6, "CCSD(T)": 10.74}, "agreement": "They agree on its sign, and span 0.18 eV (2% of ωB97M-V's).", "of_which_eV": {"zero-point": -0.32, "spin–orbit": 0.0}, "dissociation_energy_of_EtOH⁺_into_these_in_ωB97M-V_eV": 0.42}, {"dissociative ionisation": "e⁻ + EtOH → CH2CH2OH + H⁺ + 2 e⁻", "eV": {"ωB97M-V": 17.76, "PBE0-D3(BJ)": 17.8, "r²SCAN-D4": 17.69, "B2GP-PLYP-D3(BJ)": 17.81, "CCSD(T)": 17.92}, "agreement": "They agree on its sign, and span 0.23 eV (1% of ωB97M-V's).", "of_which_eV": {"zero-point": -0.41, "spin–orbit": 0.0}, "dissociation_energy_of_EtOH⁺_into_these_in_ωB97M-V_eV": 7.59}, {"dissociative attachment": "e⁻ + EtOH → CH2CH2OH⁻ + H", "eV": {"ωB97M-V": 3.67, "PBE0-D3(BJ)": 3.66, "r²SCAN-D4": 3.64, "B2GP-PLYP-D3(BJ)": 3.67, "CCSD(T)": 3.67}, "agreement": "They agree on its sign, and span 0.03 eV (1% of ωB97M-V's).", "of_which_eV": {"zero-point": -0.44, "spin–orbit": 0.0}}, {"dissociative attachment": "e⁻ + EtOH → CH2CH2OH + H⁻", "eV": {"ωB97M-V": 3.55, "PBE0-D3(BJ)": 3.58, "r²SCAN-D4": 3.41, "B2GP-PLYP-D3(BJ)": 3.73, "CCSD(T)": 3.6}, "agreement": "They agree on its sign, and span 0.32 eV (9% of ωB97M-V's).", "of_which_eV": {"zero-point": -0.41, "spin–orbit": 0.0}}, {"ion pair": "e⁻ + EtOH → CH2CH2OH⁺ (rearranged) + H⁻ + e⁻", "eV": {"ωB97M-V": 9.83, "PBE0-D3(BJ)": 9.99, "r²SCAN-D4": 9.88, "B2GP-PLYP-D3(BJ)": 10.09, "CCSD(T)": 10.02}, "agreement": "They agree on its sign, and span 0.26 eV (3% of ωB97M-V's).", "of_which_eV": {"zero-point": -0.32, "spin–orbit": 0.0}}]}], "notes": ["In ωB97M-V the lowest dissociative ionisation here is e⁻ + EtOH → CH3CHOH⁺ + H + 2 e⁻, at 10.60 eV. It's the lowest in the other methods too.", "In ωB97M-V the lowest dissociative attachment here is e⁻ + EtOH → C2H5 + OH⁻, at 2.26 eV. It's the lowest in the other methods too."]}, "structures": [{"species": "EtOH", "spin": "singlet", "in_ωB97X-D3(BJ)": {"parts": [{"part": "CH3", "count": 1, "distances_Å": {"C–H": [1.092, 1.092, 1.093]}, "Hirshfeld_charge_e": 0.02}, {"part": "CH2", "count": 1, "distances_Å": {"C–C": 1.515, "C–H": [1.099, 1.099]}, "Hirshfeld_charge_e": 0.06}, {"part": "OH", "count": 1, "distances_Å": {"C–O": 1.424, "O–H": 0.96}, "Hirshfeld_charge_e": -0.07}], "zero_point_energy_eV": 2.192, "atoms_Å": "C 0.000 0.000 0.000; C 1.475 0.301 0.163; O 2.203 -0.882 -0.151; H -0.298 -0.809 0.670; H -0.213 -0.307 -1.026; H -0.599 0.885 0.232; H 1.769 1.122 -0.506; H 1.684 0.618 1.194; H 3.141 -0.701 -0.050"}}, {"species": "EtOH⁺", "spin": "doublet", "⟨S²⟩_in_ωB97M-V": 0.76, "starts_relaxed": {"by the learned potential": 46, "by DFT": 2}, "in_ωB97X-D3(BJ)": {"parts": [{"part": "CH3", "count": 1, "distances_Å": {"C–H": [1.086, 1.087, 1.09]}, "Hirshfeld_charge_e": 0.35, "Hirshfeld_spin": 0.35}, {"part": "CH2", "count": 1, "distances_Å": {"C–C": 1.736, "C–H": [1.092, 1.092]}, "Hirshfeld_charge_e": 0.36, "Hirshfeld_spin": 0.24}, {"part": "OH", "count": 1, "distances_Å": {"C–O": 1.329, "O–H": 0.977}, "Hirshfeld_charge_e": 0.29, "Hirshfeld_spin": 0.41}], "zero_point_energy_eV": 2.123, "atoms_Å": "C 0.000 0.000 0.000; C 1.538 0.795 0.130; O 2.420 -0.062 -0.375; H -0.650 0.795 0.366; H -0.118 -0.236 -1.054; H 0.065 -0.866 0.654; H 1.625 1.009 1.197; H 1.375 1.629 -0.556; H 2.843 -0.630 0.298"}}], "notes_on_the_results": {"doubts": ["OEt keeps 1 imaginary mode, of up to 64i cm⁻¹, which pushing the atoms that way didn't remove."]}, "run_times": ["ωB97X-D3(BJ) relaxations of a neutral species, with its vibrations, and its single points in four functionals and with spin–orbit coupling, and its ions at that structure, its Hartree–Fock orbitals and its dipole in small fields, in PySCF, 9 runs (1 to 9 atoms): 6 to 363 s each on 4 vCPUs (AMD EPYC).", "CCSD(T) in a quadruple-zeta basis, in PySCF, 26 runs (1 to 9 atoms): 4 to 244 s each on 4 vCPUs (AMD EPYC).", "search over the ions' shapes, conformers and spins, with the learned potential OrbMol-v2, 7 runs (4 to 9 atoms): 24 to 69 s each on 4 vCPUs (AMD EPYC, Intel Xeon).", "ωB97X-D3(BJ) relaxations of a cation, with its vibrations, and its single points in four functionals and with spin–orbit coupling, in PySCF, 9 runs (1 to 9 atoms): 4 to 341 s each on 4 vCPUs (AMD EPYC).", "ωB97X-D3(BJ) relaxations of an anion, in PySCF (9 atoms): 27 s on 4 vCPUs (AMD EPYC).", "search over shapes, conformers and spins, with the learned potential OrbMol-v2, 3 runs (5 to 8 atoms): 15 to 20 s each on 4 vCPUs (AMD EPYC).", "ωB97X-D3(BJ) relaxations of an anion, with its vibrations, and its single points in four functionals and with spin–orbit coupling, in PySCF, 8 runs (1 to 8 atoms): 4 to 289 s each on 4 vCPUs (AMD EPYC, Intel Xeon)."]}